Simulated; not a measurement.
{"formula": "Ti5Fe4Cu", "space_group": "P4/mmm", "property": "electric field gradients and quadrupole couplings", "method": {"name": "r²SCAN", "program": "dft", "known_error": "In our tests on 74 crystals, none a known magnet or with a U, 83 quadrupole couplings lay typically 10% from the measured ones, but small ones can be far off, and in four salts with nearly degenerate d orbitals Fe's Mössbauer splittings were mostly 1.6 to 3 times too large."}, "notes": ["The gradients are for atoms at rest. Vzz is the tensor's principal value of largest size. A coupling is the size of eQVzz/h, for the isotope's tabulated quadrupole moment Q (Stone, IAEA, INDC(NDS)-0833, 2021). A site's number counts its element's sites in the structure's order.", "The gradients are those of the magnetic state, whose order, uneven filling of the orbitals or slight distortion can give a site a gradient or an asymmetry that the structure's symmetry forbids. Where it makes a site's atoms differ, the largest is given. An NQR line leaves out the hyperfine field of that order, which would split it.", "The remaining notes are on the crystal's structure and ground state.", "r²SCAN puts the magnetic metals Cr, Fe and Co too low in energy beside many of their compounds, so one that has been made can seem unstable, most of all where that element is among its competing phases.", "r²SCAN can give a metal moments that are too large, or that the real one lacks, and can choose the wrong order."], "caution": "The crystal's structure or ground state is in some doubt; see the notes after the results.", "values": {"sites": {"Ti1": {"Vzz_1e21_V_per_m2": -0.11, "asymmetry": 0.0, "isotope": "49Ti", "quadrupole_coupling_size_MHz": 0.641, "highest_NQR_line_MHz": 0.137}, "Ti2": {"Vzz_1e21_V_per_m2": -0.18, "asymmetry": 0.0, "isotope": "49Ti", "quadrupole_coupling_size_MHz": 1.05, "highest_NQR_line_MHz": 0.225}, "Ti3": {"Vzz_1e21_V_per_m2": 0.43, "asymmetry": 0.0, "isotope": "49Ti", "quadrupole_coupling_size_MHz": 2.55, "highest_NQR_line_MHz": 0.546}, "Fe1": {"Vzz_1e21_V_per_m2": -0.56, "asymmetry": 0.0}, "Fe2": {"Vzz_1e21_V_per_m2": 0.34, "asymmetry": 0.0}, "Cu": {"Vzz_1e21_V_per_m2": -1.57, "asymmetry": 0.0, "Vzz_axis": "along c", "isotope": "63Cu", "quadrupole_coupling_size_MHz": 8.37, "highest_NQR_line_MHz": 4.18}}}, "structure": {"cell": {"a": 2.975, "c": 15.047}, "sites": [["Ti", "1a", 0, 0, 0], ["Ti", "2g", 0, 0, 0.1959], ["Ti", "2g", 0, 0, 0.3916], ["Fe", "2h", 0.5, 0.5, 0.0984], ["Fe", "2h", 0.5, 0.5, 0.2974], ["Cu", "1d", 0.5, 0.5, 0.5]], "relaxed_in": "r²SCAN", "starting_structure": "a calculated one from the Alexandria database"}, "ground_state": {"method": "r²SCAN", "program": "dft", "energy_above_hull_meV_per_atom": 24, "magnetic_order": "ferrimagnetic", "kind_of_order_is_decided_in_this_method": false}, "notes_on_the_results": {"notes": ["By Löwdin's projections, Cu's d orbitals hold 9.65 electrons, and dxy + dx²−y² − (dxz + dyz)/2 − dz² is −0.02, with z along the axis of Vzz. These counts move charge from anions to cations, so they compare only between sites with like neighbours, and to about 0.03 electron. A positive imbalance makes Vzz more positive, but uneven p orbitals, which aren't counted, often outweigh it.", "At Ti1, Ti2, Ti3, Fe1 and Fe2, a coarser mesh of k-points may change the gradient by up to a quarter, or by 0.04 × 10²¹ V/m² where it is small.", "The remaining notes are on the crystal's structure and ground state.", "The magnetic order is undecided, since the lowest states are too close to rank with confidence."]}, "run_times": {"this_property": ["r²SCAN single point with electric field gradients, 2 runs (10 atoms, spin-polarised): 83 s (1,350 k-points) and 2.9 min (3,136 k-points) on 16 vCPUs (AMD EPYC).", "r²SCAN single point (10 atoms, 676 k-points, spin-polarised): 2.7 min on 4 vCPUs (AMD EPYC).", "Together these used 79 vCPU-minutes."]}}